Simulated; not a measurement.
{"material": "amorphous Ge₂₉Si₂₀Se₅₁", "family": "chalcogenide glasses", "design": {"Ge": 29, "As": 0, "Sb": 0, "Si": 20, "Ga": 0, "chalcogens": {"Se": 100}}, "nominal_atomic_percent": {"Ge": 29, "Si": 20, "Se": 51.0}, "method": "A learned potential (a NEP fitted to r²SCAN-D3) cooled 16 melts of about 400 atoms from 1400 K at 0.5 K/ps in LAMMPS. The melts were cooled under 0.1 GPa, which was then released. The densities and neighbours are the potential's, at 300 K, over the 16 that stayed amorphous. The mean coordination counts an atom's neighbours, which lie within 1.18 times the sum of the covalent radii. The neighbours are counted in the same way. The rest are means over small cells, which the potential quenched faster. r²SCAN-D3 in the DFT code relaxed the atoms without spin, in a cell whose volume the potential had set, and HSE06 was run on the result. A gap lies between a cell's highest filled and lowest empty levels at Γ. The gap without tail states leaves about four orbitals per hundred atoms out of each band. The formation energy is from the elements' crystals, with no correction. The quench is many orders of magnitude faster than any real melt's, and the glass has no hydrogen or pores, so a deposited film may be denser or lighter. This composition may crystallise or unmix when it is really melted. In tests r²SCAN-D3 lowered the potential's resting cells by 20 to 75 meV/atom, so the potential's structures are approximate.", "check_against_measurements": {"summary": "This method's density was compared with 44 bulk chalcogenide glasses. It was 5% low on average and 12% low at worst, and a change between any two was off by 4.4% (root mean square). Between like glasses of one series it did no better than keeping the volume of an atom constant. The error follows the composition, for a reason that is unchecked. Ge–As–Se glasses with at most 25% Ge and at least 60% Se were 6 to 10% too light and GeS₂ 12%, while selenides with 33 to 40% Ge were within 2%, glasses with Ga within about 3%, and tellurides 0 to 5% too light. The number density is the same quantity over the known mean mass, so it has the same errors. No deposited film was compared, and nor was any gap, formation energy or coordination number.", "properties": {"density": {"bar": "met", "least_change_taken_as_resolved": "13%"}, "number density": {"bar": "met", "least_change_taken_as_resolved": "13%"}}}, "density_g_per_cm3": {"mean": 3.908, "standard_error": 0.018}, "atoms_per_nm3": {"mean": 35.149, "standard_error": 0.159}, "mean_coordination": {"mean": 2.977, "standard_error": 0.005}, "formation_energy_ev_per_atom": {"mean": -0.182, "standard_error": 0.008}, "r2scan_gap_ev": {"mean": 0.683, "standard_error": 0.122}, "r2scan_gap_without_tail_states_ev": {"mean": 1.639, "standard_error": 0.038}, "hse06_gap_ev": {"mean": 1.006, "standard_error": 0.139}, "hse06_gap_without_tail_states_ev": {"mean": 2.043, "standard_error": 0.042}, "each_glass_density_g_per_cm3": [4.043, 3.898, 3.976, 3.926, 3.886, 3.922, 3.793, 4.001, 3.799, 3.905, 3.951, 3.911, 3.975, 3.857, 3.83, 3.855], "neighbours": {"Ge": {"Ge": {"number": 1.728, "distance_angstrom": 2.525}, "Si": {"number": 0.298, "distance_angstrom": 2.424}, "Se": {"number": 1.635, "distance_angstrom": 2.506}}, "Si": {"Ge": {"number": 0.433, "distance_angstrom": 2.424}, "Si": {"number": 0.369, "distance_angstrom": 2.356}, "Se": {"number": 3.201, "distance_angstrom": 2.3}}, "Se": {"Ge": {"number": 0.93, "distance_angstrom": 2.506}, "Si": {"number": 1.255, "distance_angstrom": 2.3}}}, "small_cells": {"asked": 6, "relaxed": 6, "with_hse06": 6, "whose_relaxation_ended_early": 0, "with_crystalline_order": 0}, "run_times": ["a learned potential's quench at 0.5 K/ps in LAMMPS, 4 melts to a run, 4 runs (400 atoms): 6,989 to 7,044 s each on 4 vCPUs (AMD EPYC).", "a learned potential's quench of 6 small cells in LAMMPS (80 atoms): 235 s on 4 vCPUs (AMD EPYC).", "r²SCAN-D3 relaxation, 6 runs (79 to 81 atoms): 69 to 593 s each on 16 vCPUs (AMD EPYC, Intel Xeon).", "r²SCAN-D3 single point, 6 runs (79 to 81 atoms): 9 to 17 s each on 16 vCPUs (AMD EPYC).", "HSE06 single point, 6 runs (79 to 81 atoms): 34 to 43 s each on 16 vCPUs (AMD EPYC)."]}